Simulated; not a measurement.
{"film": "amorphous Zn₂SiO₄", "guest": "Ni", "method": "Plane-wave PAW DFT in our DFT code, at Γ, in fixed periodic cells with one added atom of the guest. Many starts were proposed by a learned potential, and r²SCAN found every structure here, with a cutoff of 330 eV, coarse grids and a held total spin. Energies are single points at those structures, with a free spin and the program's search for lower electronic states, in r²SCAN, r²SCAN+rVV10 and PBEsol at 570 eV, and in HSE06 and DD-PBE0 at 510 eV. (The cutoffs are smooth, and the program's warnings quote their upper ends, 10% higher.) Another method may prefer another site, spin or path than r²SCAN's. DD-PBE0 is PBE0 with 1/ε∞ of exact exchange, here 0.32. A full shell with a wide gap was tested for a magnetic state only in r²SCAN. There is no spin–orbit coupling, and no thermal or zero-point term. A cell's highest filled and lowest empty Kohn–Sham levels are given where they lie at the guest, shifted for its images, which can put them outside the gap.", "cells": "The film is modelled by 5 periodic cells, with no surface, which were chosen from 8 for a low energy and a wide gap. They were quenched from the melt, with springs to keep hot anions from pairing: 5 by the learned potential NEP89, under 1 GPa, at a median of about 8 K/ps. The learned potential PET-MAD-S 1.6 then annealed each briefly and kept whichever of 320 or more local disturbances lowered it, and r²SCAN+rVV10 relaxed it to zero stress. This record uses 2 of them.", "check_against_measurements": "We found no measured energy of solution or charge level to check these against. Ten ions' bonds in silica, two silicate glasses and As₂Se₃ were a mean of 3.7% from those in X-ray absorption, and mostly too long, which missed our mark of 3%. The measured ions have compensating charges nearby, which these lack, and six are in a glass of another composition.", "known_errors": "Cells scatter by a median 0.14 eV, and in 10 trials another seed's first search moved the stablest energy by a mean of 0.15 eV (each about 6% of a typical one), and at worst by 0.65 eV. In cells four times as large, 9 energies at charge +1 moved by a mean of 0.02 eV (about 1%), 16 at +2 by 0.10 eV (2%), and 10 at higher charges by 0.25 eV (5%), and at worst by 0.53 eV. About a tenth of charged sites have a potential that is centred away from the guest, and can be further off. VASP's r²SCAN, at the same structures, differed from 21 energies of solution by a mean of 0.04 eV (1.5%). A search twice as hard found a site over 0.1 eV lower for 16 of 81 charges, and ended that much higher for 3. Real films have rarer and deeper sites, and other defects, than a few small cells do, and their density may differ.", "film_alone": {"atoms_in_a_cell": {"O": 64, "Si": 16, "Zn": 32}, "density_g_per_cm3": 4.56, "r²SCAN_permittivity_at_Γ_as_a_median_of_three_cells": {"static": 9.92, "optical": 3.15}, "gap_at_Γ_eV": {"r²SCAN": 2.85, "r²SCAN+rVV10": 2.79, "PBEsol": 2.27, "HSE06": 4.15, "DD-PBE0": 5.62}}, "definitions": "An energy of solution is that of moving one atom from its own crystal (ferromagnetic fcc Ni, relaxed in each semilocal method on a dense mesh), or from the vacuum, to the lowest site found in a cell. Any electrons go to or from the middle of that method's gap. A real contact sets another Fermi level, and each eV higher adds the charge × 1 eV, so a negative energy needn't mean that the metal dissolves. A charge is the whole cell's, and needn't be the guest's oxidation state. Its images are corrected by Kumagai and Oba's scheme. Charges from −1 to +3 were tried. A learned potential relaxed over 100 starts in a cell, in its voids and its bonds, and at each charge r²SCAN relaxed the lowest few and some others. In cell 1 r²SCAN also started from low sites found there for Zn, Ga and Ag. In cell 2 r²SCAN also started from low sites found there for Pt, Ir and Co. The guest replaces no atom, so a slow reaction with the film could end lower. A charge has values only if r²SCAN leaves no loose electron, hole or spin in the film in at least half of the cells, though the film's own bonds may take up or give a pair of electrons. A level under 0 or over the gap lies in a band. Two of the film's atoms count as bonded up to 0.33 Å over their covalent radii's sum, unless both are Si, Ge, B or P and they share two or more N, O or C neighbours. A bond is listed as broken or made only if their distance also changes by over 0.5 Å, and a metal's contacts with metals, Si or Ge aren't listed.", "references'_moments_μB": {"the_free_atom": 2.0, "an_atom_of_its_crystal": {"r²SCAN": 0.7, "r²SCAN+rVV10": 0.7, "PBEsol": 0.6}}, "methods_agree_on": {"the_sign_from_its_crystal": false, "the_sign_from_the_free_atom": true}, "doubts": ["Some of these results are doubtful; see the notes after them."], "notes_on_the_results": {"doubts": ["At charge −1 in cell 2, in r²SCAN, r²SCAN+rVV10, PBEsol, HSE06 and DD-PBE0, an electron lies in the film, away from the guest.", "At charge −1 in cell 2, the program questions the state or energy in HSE06 and DD-PBE0 (gap_may_close).", "At charge −1, the cells' sites rank quite differently in PBEsol and DD-PBE0 than in r²SCAN, so the mean there is probably too high, and its levels unsure.", "At charge 0 in cell 2, in r²SCAN, r²SCAN+rVV10, PBEsol, HSE06 and DD-PBE0, an electron lies in the film, away from the guest.", "At charge 0 in cell 2, the program questions the state or energy in HSE06 and DD-PBE0 (gap_may_close)."]}, "run_times": ["the guest's starting places, by geometry alone, 2 runs: 22 s each on 4 vCPUs (Intel Xeon).", "relaxations with a learned potential, and not DFT, 20 runs (113 atoms): 4 to 19 s each on one shared H100.", "relaxations at each charge, in r²SCAN at the searches' cutoff, in our DFT code, 2 runs (113 atoms): 227 to 252 s each on one H100.", "relaxations at each charge, in r²SCAN at the searches' cutoff, in our DFT code, 11 runs (113 atoms): 448 to 3,311 s each on 4 vCPUs (AMD EPYC 9755).", "single points in r²SCAN, then r²SCAN+rVV10, then PBEsol, with the search for lower states, in our DFT code, 12 runs (112 to 113 atoms): 65 to 429 s each on 8 vCPUs (AMD EPYC, AMD EPYC 9755, Intel Xeon Platinum 8488C).", "single points in HSE06, then DD-PBE0, with the search for lower states, in our DFT code, 2 runs (112 atoms): 13 to 15 s each on one H200.", "relaxations of the film with the guest taken out, in r²SCAN at the searches' cutoff, in our DFT code, 7 runs (112 atoms): 208 to 953 s each on 4 vCPUs (AMD EPYC 9755).", "single points in r²SCAN, with the search for lower states, in our DFT code, 7 runs (112 atoms): 98 to 261 s each on 8 vCPUs (AMD EPYC 9755).", "single points in HSE06, then DD-PBE0, with the search for lower states, in our DFT code, 10 runs (113 atoms): 29 to 62 s each on one H100.", "the free atom in r²SCAN, in our DFT code (1 atoms): 366 s on 8 vCPUs (AMD EPYC).", "the free atom in r²SCAN+rVV10, in our DFT code (1 atoms): 402 s on 8 vCPUs (AMD EPYC).", "the free atom in PBEsol, in our DFT code (1 atoms): 344 s on 8 vCPUs (AMD EPYC).", "the free atom in HSE06, in our DFT code (1 atoms): 171 s on 8 vCPUs (AMD EPYC).", "the free atom in DD-PBE0, in our DFT code (1 atoms): 184 s on 8 vCPUs (Intel Xeon).", "the guest's own crystal, relaxed in r²SCAN, in our DFT code (1 atoms): 9 s on 8 vCPUs (AMD EPYC).", "the guest's own crystal, relaxed in r²SCAN+rVV10, in our DFT code (1 atoms): 8 s on 8 vCPUs (AMD EPYC).", "the guest's own crystal, relaxed in PBEsol, in our DFT code (1 atoms): 8 s on 8 vCPUs (AMD EPYC)."]}